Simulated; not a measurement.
{"material": "Mo(110) on Y₂Si₂O₇(111) (thortveitite structure)", "family": "metal films on oxides and halides", "design": {"metal": "Mo(110)", "substrate": "Y2Si2O7(111)"}, "interface": "Mo(110) on Y₂Si₂O₇(111) (thortveitite structure)", "metal_structure": "bcc", "model": "A clean film on a clean face, at 0 K. It is strained to a common cell with at least six of its atoms to a layer, and never to a smaller one or a multiple of that, even where the two lattices match, so it usually meets the face at many different sites. The work of adhesion is the work to part them, or twice the metal's surface energy if that is less. The contact angle follows from it by the Young–Dupré equation.", "method": "r²SCAN+rVV10 with PAW at 450 eV, in the DFT code. The learned potential PET-MAD searched for the face's reconstruction and the film's placing, and DFT relaxed the lowest that it found, with the ceramic's lower half held and the film's outer layers rigid. There is no dipole correction. Each material's crystal and surface energy, and an insulator's band edges, were calculated once beforehand, and aren't among this design's timed runs.", "check_against_measurements": {"summary": "The work of adhesion was compared with published wetting, mostly read at second hand (Harding 1970, Ogino 1973, Li 1992, Gladkikh 2015, and others). Nearly all is of liquid drops, whose works were divided by 0.78, the median ratio of the liquids' measured tensions to the calculated surface energies. On 46 pairs, changes were 0.73 J/m² off, against 0.84 for predicting none, but changes of substrate alone were no better than predicting none, and Fe, Co and Ni on silica came out about 1 J/m² too low. So the least change is supported only for a change of metal. A single contact angle, fitted to all pairs, does better, at 0.60. Pairs that reacted in the laboratory were left out, though some are allowed here, such as Ti on MgO. The angle was not scored, and the height and the barrier are unchecked. Three pairs that were found later, on Y₂O₃ and BaTiO₃, were missed by 0.4 to 0.6 J/m², and leave those figures nearly as they are. Only 16 of the listed crystals were compared, so the rest are unchecked, as are films of Sb, Bi and compounds.", "properties": {"work of adhesion": {"bar": "missed, with an error in a change of 0.73 J/m² where at most 0.45 was allowed, and 73% of signs right where 80% were needed", "least_change_taken_as_resolved": "0.8 J/m²"}}, "failed": {"a work of adhesion's change between two substrates": "an error in a change of 0.68 J/m², against a bar of 0.45 and 0.60 for predicting no change"}}, "work_of_adhesion_J_per_m2": 1.47, "work_to_part_J_per_m2": 1.47, "work_to_part_before_sides_relax_J_per_m2": 2.79, "work_to_part_by_PET_MAD_J_per_m2": 1.06, "given_back_as_sides_relax_J_per_m2": {"film": 0.25, "ceramic": 1.07}, "contact_angle_degrees": 124, "metal_surface_energy_J_per_m2": 3.37, "ceramic_surface_energy_mean_of_both_faces_J_per_m2": 1.54, "first_layer_above_highest_ceramic_atom_angstrom": 1.28, "first_layer_to_nearest_ceramic_atom": {"Mo–O": {"least_angstrom": 2.09, "mean_angstrom": 2.71, "film_atoms": 13, "film_atoms_near_the_least": 7, "near_means_within_angstrom": 0.35}, "Mo–Y": {"least_angstrom": 2.87, "mean_angstrom": 3.73, "film_atoms": 13, "film_atoms_near_the_least": 2, "near_means_within_angstrom": 0.35}, "Mo–Si": {"least_angstrom": 3.24, "mean_angstrom": 3.78, "film_atoms": 13, "film_atoms_near_the_least": 5, "near_means_within_angstrom": 0.35}}, "in_the_top_angstrom_of_a_cell_of_the_bare_face": "3 O, 1 Y and 1 Si", "area_angstrom2": 87.5, "film_principal_strains": [0.0072, -0.0438], "angle_as_laid_between_film_shortest_in_plane_bond_and_face_shortest_repeat_degrees": 42.2, "k_mesh": [3, 3, 1], "electron_barrier_with_HSE06_edges_eV": 1.88, "ceramic_HSE06_gap_on_its_mesh_eV": 6.62, "barrier_range_over_the_middle_atoms_eV": 0.36, "barrier_definition": "The bulk's HSE06 conduction edge, lined up on the electrostatic potential at the slab's middle atoms, less the slab's r²SCAN+rVV10 Fermi level. The range is the span of those atoms' line-ups. That span is between single sites of a thin, relaxed slab, and isn't the mean's error. In 173 test designs the innermost atoms alone moved the mean by at most about 0.25 eV.", "bulk_HSE06_and_r2SCAN_edges_seconds_on_16_CPUs": 20, "crystals": ["Y₂Si₂O₇ is indexed in C2/m, with a = 6.875 Å, b = 8.963 Å, c = 4.717 Å, β = 101.7°, as DFT relaxed it. It started from the Crystallography Open Database's entry 2013549, which PET-MAD relaxed first."], "structure_relaxed_by_PET_MAD": {"cell_angstrom": [[4.769, 7.744, 0.0], [-6.528, 7.744, 0.0], [0.0, 0.0, 28.416]], "elements": ["O", "O", "Y", "Y", "O", "O", "Si", "Si", "O", "O", "O", "O", "O", "O", "Si", "Si", "O", "O", "Y", "Y", "O", "O", "O", "O", "Y", "Y", "O", "O", "Si", "Si", "O", "O", "O", "O", "O", "O", "Si", "Si", "O", "O", "Y", "Y", "O", "O", "O", "O", "Y", "Y", "O", "O", "Si", "Si", "O", "O", "O", "O", "O", "O", "Si", "Si", "O", "O", "Y", "Y", "O", "O", "Mo", "Mo", "Mo", "Mo", "Mo", "Mo", "Mo", "Mo", "Mo", "Mo", "Mo", "Mo", "Mo", "Mo", "Mo", "Mo", "Mo", "Mo", "Mo", "Mo", "Mo", "Mo", "Mo", "Mo", "Mo", "Mo", "Mo", "Mo", "Mo", "Mo", "Mo", "Mo", "Mo", "Mo", "Mo", "Mo", "Mo", "Mo", "Mo", "Mo", "Mo", "Mo", "Mo", "Mo", "Mo", "Mo", "Mo", "Mo", "Mo", "Mo", "Mo", "Mo"], "positions_angstrom": [[1.172, 7.568, 5.5], [-4.476, 7.568, 5.5], [1.743, 5.251, 6.072], [-3.905, 5.251, 6.072], [0.054, 3.976, 5.797], [-0.826, 11.721, 5.797], [-3.348, 8.263, 6.473], [2.3, 8.263, 6.473], [-2.454, 6.92, 6.782], [3.194, 6.92, 6.782], [-2.076, 9.35, 6.3], [-1.197, 1.606, 6.3], [-3.368, 11.599, 6.63], [-2.489, 3.855, 6.63], [-1.887, 11.01, 6.777], [-1.007, 3.266, 6.777], [-4.32, 8.92, 7.596], [1.328, 8.92, 7.596], [-0.486, 7.64, 7.173], [-6.134, 7.64, 7.173], [0.812, 6.021, 7.923], [-4.836, 6.021, 7.923], [-0.431, 3.315, 8.317], [-1.31, 11.06, 8.317], [1.426, 2.353, 9.202], [0.546, 10.097, 9.202], [-1.005, 8.388, 9.217], [-0.126, 0.644, 9.217], [1.464, 5.828, 9.404], [-4.184, 5.828, 9.404], [2.34, 4.454, 9.479], [-3.308, 4.454, 9.479], [2.429, 7.075, 9.834], [-3.219, 7.075, 9.834], [-3.137, 9.678, 10.308], [2.506, 9.689, 10.288], [-2.25, 8.307, 10.256], [3.39, 8.315, 10.255], [0.241, 5.734, 10.492], [-0.657, 13.479, 10.451], [-2.187, 11.77, 10.279], [-1.313, 4.033, 10.322], [0.315, 2.761, 11.142], [-0.55, 10.519, 11.183], [-1.706, 7.951, 11.758], [3.899, 7.949, 11.765], [-0.073, 6.63, 12.544], [-0.949, 14.378, 12.468], [-2.448, 12.695, 12.293], [-1.49, 4.887, 12.465], [0.817, 2.39, 12.629], [-0.027, 10.156, 12.668], [-4.889, 8.728, 12.612], [0.779, 8.735, 12.648], [1.945, 3.533, 12.965], [1.109, 11.289, 12.991], [1.974, 6.231, 13.229], [-3.647, 6.289, 12.967], [2.822, 4.855, 13.285], [-2.87, 4.925, 13.3], [-1.164, 10.08, 13.86], [-0.344, 2.304, 13.771], [-2.901, 8.61, 13.486], [2.736, 8.506, 13.568], [3.443, 4.544, 14.769], [-2.686, 4.91, 14.941], [1.266, 17.118, 16.373], [-0.698, 15.448, 16.171], [-2.598, 13.784, 16.188], [0.202, 19.549, 16.235], [-1.801, 17.864, 15.927], [-3.805, 16.095, 16.424], [-5.673, 14.255, 16.185], [-2.739, 20.178, 16.214], [-4.929, 18.458, 16.244], [-6.908, 16.6, 16.006], [-4.021, 22.544, 16.154], [0.327, 13.101, 16.179], [-1.486, 11.272, 15.928], [-1.854, 9.197, 18.355], [0.915, 15.105, 18.441], [-1.093, 13.352, 18.39], [-3.015, 11.589, 18.386], [-0.236, 17.522, 18.433], [-2.174, 15.787, 18.442], [-4.176, 13.936, 18.436], [-1.361, 19.886, 18.435], [-3.345, 18.163, 18.422], [-5.352, 16.344, 18.438], [-2.502, 22.305, 18.356], [-4.49, 20.513, 18.412], [-6.461, 18.712, 18.343], [1.322, 17.232, 20.693], [-0.647, 15.445, 20.693], [-2.617, 13.658, 20.693], [0.182, 19.615, 20.693], [-1.787, 17.828, 20.693], [-3.756, 16.041, 20.693], [-5.726, 14.253, 20.693], [-2.926, 20.211, 20.693], [-4.896, 18.423, 20.693], [-6.865, 16.636, 20.693], [-4.066, 22.593, 20.693], [0.492, 13.062, 20.693], [-1.477, 11.275, 20.693], [-1.892, 9.19, 22.916], [0.907, 15.147, 22.916], [-1.062, 13.36, 22.916], [-3.032, 11.573, 22.916], [-0.232, 17.53, 22.916], [-2.202, 15.743, 22.916], [-4.171, 13.956, 22.916], [-1.372, 19.913, 22.916], [-3.341, 18.126, 22.916], [-5.311, 16.338, 22.916], [-2.512, 22.296, 22.916], [-4.481, 20.508, 22.916], [-6.45, 18.721, 22.916]]}, "structure_relaxed_by_DFT": {"cell_angstrom": [[4.769, 7.744, 0.0], [-6.528, 7.744, 0.0], [0.0, 0.0, 28.416]], "elements": ["O", "O", "Y", "Y", "O", "O", "Si", "Si", "O", "O", "O", "O", "O", "O", "Si", "Si", "O", "O", "Y", "Y", "O", "O", "O", "O", "Y", "Y", "O", "O", "Si", "Si", "O", "O", "O", "O", "O", "O", "Si", "Si", "O", "O", "Y", "Y", "O", "O", "O", "O", "Y", "Y", "O", "O", "Si", "Si", "O", "O", "O", "O", "O", "O", "Si", "Si", "O", "O", "Y", "Y", "O", "O", "Mo", "Mo", "Mo", "Mo", "Mo", "Mo", "Mo", "Mo", "Mo", "Mo", "Mo", "Mo", "Mo", "Mo", "Mo", "Mo", "Mo", "Mo", "Mo", "Mo", "Mo", "Mo", "Mo", "Mo", "Mo", "Mo", "Mo", "Mo", "Mo", "Mo", "Mo", "Mo", "Mo", "Mo", "Mo", "Mo", "Mo", "Mo", "Mo", "Mo", "Mo", "Mo", "Mo", "Mo", "Mo", "Mo", "Mo", "Mo", "Mo", "Mo", "Mo", "Mo"], "positions_angstrom": [[1.172, 7.568, 5.5], [-4.476, 7.568, 5.5], [1.743, 5.251, 6.072], [-3.905, 5.251, 6.072], [0.054, 3.976, 5.797], [-0.826, 11.721, 5.797], [-3.348, 8.263, 6.473], [2.3, 8.263, 6.473], [-2.454, 6.92, 6.782], [3.194, 6.92, 6.782], [-2.076, 9.35, 6.3], [-1.197, 1.606, 6.3], [-3.368, 11.599, 6.63], [-2.489, 3.855, 6.63], [-1.887, 11.01, 6.777], [-1.007, 3.266, 6.777], [-4.32, 8.92, 7.596], [1.328, 8.92, 7.596], [-0.486, 7.64, 7.173], [-6.134, 7.64, 7.173], [0.812, 6.021, 7.923], [-4.836, 6.021, 7.923], [-0.431, 3.315, 8.317], [-1.31, 11.06, 8.317], [1.426, 2.353, 9.202], [0.546, 10.097, 9.202], [-1.005, 8.388, 9.217], [-0.126, 0.644, 9.217], [1.464, 5.828, 9.404], [-4.184, 5.828, 9.404], [2.34, 4.454, 9.479], [-3.308, 4.454, 9.479], [2.429, 7.075, 9.834], [-3.219, 7.075, 9.834], [-3.137, 9.687, 10.272], [2.503, 9.686, 10.276], [-2.253, 8.316, 10.263], [3.393, 8.318, 10.264], [0.22, 5.738, 10.458], [-0.664, 13.483, 10.433], [-2.191, 11.778, 10.309], [-1.322, 4.037, 10.359], [0.31, 2.772, 11.127], [-0.531, 10.536, 11.12], [-1.726, 7.984, 11.763], [3.9, 7.975, 11.768], [-0.074, 6.66, 12.494], [-0.93, 14.407, 12.436], [-2.447, 12.749, 12.281], [-1.497, 4.928, 12.456], [0.837, 2.41, 12.616], [-0.06, 10.222, 12.641], [-4.875, 8.748, 12.568], [0.713, 8.78, 12.692], [1.983, 3.547, 12.919], [1.129, 11.31, 12.948], [1.965, 6.265, 13.186], [-3.65, 6.318, 13.031], [2.818, 4.894, 13.271], [-2.869, 4.946, 13.31], [-1.3, 10.301, 13.69], [-0.324, 2.324, 13.751], [-2.908, 8.713, 13.51], [2.702, 8.558, 13.56], [3.407, 4.597, 14.771], [-2.671, 4.863, 14.952], [1.311, 17.097, 16.403], [-0.692, 15.412, 16.265], [-2.605, 13.707, 16.266], [0.182, 19.516, 16.269], [-1.794, 17.764, 15.934], [-3.775, 16.067, 16.421], [-5.73, 14.198, 16.263], [-2.774, 20.116, 16.286], [-4.95, 18.414, 16.266], [-6.878, 16.539, 16.227], [-4.035, 22.505, 16.2], [0.349, 13.023, 16.262], [-1.492, 11.184, 15.896], [-1.866, 9.148, 18.45], [0.898, 15.073, 18.503], [-1.105, 13.301, 18.456], [-3.032, 11.536, 18.45], [-0.239, 17.486, 18.496], [-2.186, 15.737, 18.501], [-4.182, 13.896, 18.494], [-1.357, 19.84, 18.501], [-3.347, 18.112, 18.474], [-5.329, 16.31, 18.498], [-2.512, 22.234, 18.442], [-4.494, 20.461, 18.491], [-6.462, 18.684, 18.422], [1.314, 17.19, 20.746], [-0.655, 15.403, 20.746], [-2.624, 13.616, 20.746], [0.175, 19.573, 20.746], [-1.795, 17.786, 20.746], [-3.764, 15.999, 20.746], [-5.733, 14.212, 20.746], [-2.934, 20.169, 20.746], [-4.904, 18.382, 20.746], [-6.873, 16.595, 20.746], [-4.074, 22.552, 20.746], [0.484, 13.02, 20.746], [-1.485, 11.233, 20.746], [-1.9, 9.148, 22.968], [0.899, 15.105, 22.968], [-1.07, 13.318, 22.968], [-3.04, 11.531, 22.968], [-0.24, 17.488, 22.968], [-2.21, 15.701, 22.968], [-4.179, 13.914, 22.968], [-1.38, 19.871, 22.968], [-3.349, 18.084, 22.968], [-5.318, 16.297, 22.968], [-2.519, 22.254, 22.968], [-4.489, 20.467, 22.968], [-6.458, 18.68, 22.968]]}, "notes_on_the_results": {"warnings": ["The ceramic's top, from which the height is taken, is at its highest O, and 0.84 Å above the bare face's. Of the atoms in its outer 1 Å, 4 of 9 O have risen by 0.10 to 0.84 Å, 2 of 2 Si have risen by 0.17 to 0.20 Å and 4 of 9 O have sunk by 0.38 to 0.74 Å. The rest have kept their heights within 0.1 Å."]}, "run_times": ["search of a film's placings with PET-MAD (118 atoms): 205 s on 16 vCPUs (AMD EPYC).", "r²SCAN+rVV10 relaxation of a slab, 6 runs (52 to 118 atoms): 29 to 605 s each on 16 vCPUs (AMD EPYC, Intel Xeon).", "r²SCAN+rVV10 levels of a slab (118 atoms): 119 s on 16 vCPUs (Intel Xeon)."]}